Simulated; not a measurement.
{"material": "amorphous Si₈₁B₁₂Sr₇ oxide", "family": "silicate glasses and oxynitrides", "design": {"base": "Si", "second": "Sr", "second_percent": 7, "third": "B", "third_percent": 12, "fourth": null, "fourth_percent": 0, "nitrogen": 0}, "nominal_atomic_percent": {"B": 4.18, "O": 65.16, "Si": 28.22, "Sr": 2.44}, "method": "One cell of this glass, which learned potentials quenched from the melt and DFT then relaxed. One cell's values scatter about the glass's. Springs kept the hot anions from pairing. So fast a quench leaves more disorder than a real glass has, and the composition may really crystallise or unmix. VASP then calculated the cells in r²SCAN+rVV10 at one k-point, without spin. A cell counts as relaxed if no force is over 0.15 eV/Å. A learned potential proposes how the ions follow a strain or a field, and directions in which it slides are pinned. That can leave one cell's modulus a fifth too high. The moduli are Voigt's averages, an upper bound. Neighbours are counted within 1.32 times the cation's usual distance to its three nearest anions, and their means are over the cations. The mean bond length averages each kind of bond's median. The formation energy is from the elements' crystals and molecules, whose runs had their own cutoff and k-meshes, with no correction. The electrons' responses are plain r²SCAN's. The spectrum is of independent electrons on a finer mesh, with the empty bands raised by HSE06's shift. Tauc's line is fitted where α is 30,000 to 200,000 per cm, and no gap is given where it ends well below the cells' lowest transitions. The index is at 633 nm, from ε∞ in a finite field, with that spectrum's dispersion.", "check_against_measurements": {"summary": "Against measurements on dense films and bulk glasses of oxides and oxynitrides, this method's mean error, and its root-mean-square error in a change, were: density 1% low and 5% (45 cases); Young's modulus 18% low and 21% (29 cases); index 1% high and 3% (34 cases); dielectric constant κ 3% low and 37% (76 cases); Tauc gap 13% low and 23% (31 cases, and 1 with no value). Over amorphous materials of all sorts, they were 1% high and 2% for 50 bond lengths, and 1% high and 13% for 53 coordination numbers. No formation energy or thermal conductivity was compared.", "properties": {"density": {"bar": "met", "least_change_taken_as_resolved": "12%"}, "Young's modulus": {"bar": "missed, with an error in a change of 21% (23% among films), against a bar of 11% and 64% for predicting no change", "least_change_taken_as_resolved": "26%"}, "refractive index": {"bar": "missed, with an error in a change of 4.1% among films, against a bar of 3.5% and 19% for predicting no change", "least_change_taken_as_resolved": "7%"}, "dielectric constant κ": {"bar": "missed, with an error in a change of 37% (45% among films), against a bar of 15% and 90% for predicting no change", "least_change_taken_as_resolved": "45%"}, "Tauc gap": {"bar": "missed, with an error in a change of 23%, against a bar of 9% and 39% for predicting no change", "least_change_taken_as_resolved": "26%"}, "mean bond length": {"bar": "missed, with an error in a change of 2.7% among films, against a bar of 2% and 22% for predicting no change", "least_change_taken_as_resolved": "4%"}, "mean coordination number": {"bar": "missed, with an error in a change of 13% (15% among films), against a bar of 10% and 69% for predicting no change", "least_change_taken_as_resolved": "17%"}}}, "caution": "Some of these results are doubtful; see the notes after them.", "atoms_in_the_cell": {"B": 4, "O": 65, "Si": 28, "Sr": 3}, "density_g_per_cm3": 2.404, "youngs_modulus_gpa": 50.951, "mean_coordination": 4.086, "mean_bond_length_angstrom": 1.747, "formation_energy_ev_per_atom": -2.938, "bulk_modulus_gpa": 31.137, "shear_modulus_gpa": 20.758, "failures": [], "structure_from_the_learned_potential": {"cubic_cell_side_angstrom": 11.412, "positions_angstrom": {"B": [[1.128, 6.118, 9.814], [10.185, 8.248, 1.247], [3.24, 6.351, 2.971], [2.843, 8.999, 11.289]], "O": [[7.422, 10.551, 2.768], [4.597, 6.293, 2.631], [11.404, 7.828, 1.725], [5.86, 8.154, 7.31], [4.852, 3.589, 1.208], [7.294, 11.329, 5.72], [7.941, 2.056, 0.942], [0.546, 5.039, 6.816], [4.751, 10.167, 2.643], [3.853, 9.398, 8.449], [5.588, 4.824, 7.649], [8.988, 2.947, 10.202], [1.826, 9.683, 11.005], [3.168, 8.815, 4.449], [1.311, 4.763, 9.709], [5.522, 1.918, 5.619], [10.806, 2.715, 1.785], [1.126, 6.711, 11.046], [2.346, 3.548, 5.491], [9.568, 9.308, 1.856], [2.305, 6.483, 1.991], [0.458, 4.179, 3.792], [4.242, 6.74, 8.967], [7.949, 6.91, 6.714], [1.397, 1.782, 3.705], [2.396, 3.894, 0.56], [2.907, 6.296, 4.305], [6.313, 8.199, 2.415], [3.599, 7.402, 6.62], [7.306, 5.952, 2.861], [8.933, 8.024, 9.093], [0.697, 0.428, 1.546], [10.411, 7.206, 7.089], [9.705, 7.738, 0.07], [11.369, 5.241, 1.531], [3.042, 3.755, 3.085], [1.341, 2.558, 7.611], [1.208, 7.49, 5.959], [4.935, 11.239, 9.979], [6.876, 3.495, 2.479], [0.46, 0.433, 8.945], [7.584, 0.499, 10.299], [3.821, 8.282, 0.19], [3.079, 1.552, 1.697], [2.459, 10.928, 3.345], [8.765, 4.737, 0.956], [3.909, 4.398, 9.898], [9.389, 4.397, 3.315], [7.126, 8.828, 5.104], [9.325, 10.091, 4.461], [9.724, 0.433, 2.615], [5.654, 1.424, 0.478], [8.804, 5.585, 9.986], [7.068, 7.292, 10.982], [2.212, 2.26, 9.974], [3.013, 4.744, 7.53], [6.289, 10.209, 0.507], [0.987, 6.896, 8.686], [3.014, 0.515, 8.224], [6.735, 3.964, 11.115], [10.022, 0.799, 0.017], [5.456, 11.326, 7.479], [4.62, 10.898, 5.113], [8.874, 9.406, 6.937], [5.879, 6.704, 4.876]], "Si": [[10.65, 1.137, 1.512], [1.737, 3.947, 6.953], [1.688, 1.359, 8.688], [10.81, 4.134, 2.569], [1.93, 0.78, 2.541], [4.291, 10.997, 8.522], [4.295, 5.133, 8.459], [9.019, 7.871, 7.485], [2.691, 7.556, 5.322], [0.473, 6.628, 7.135], [0.858, 6.533, 1.232], [6.04, 6.855, 3.231], [6.658, 7.595, 6.029], [8.054, 4.586, 2.411], [5.724, 0.406, 5.948], [8.322, 4.304, 10.85], [1.776, 3.307, 4.021], [3.393, 3.136, 1.603], [4.373, 7.984, 7.904], [6.117, 0.141, 11.019], [8.52, 7.16, 10.443], [3.79, 10.232, 3.93], [8.616, 1.56, 10.994], [6.386, 2.841, 0.971], [2.446, 3.783, 10.359], [6.19, 9.779, 2.053], [9.026, 10.428, 2.908], [8.161, 9.992, 5.587]], "Sr": [[5.078, 6.228, 0.02], [4.984, 4.081, 5.453], [11.101, 10.125, 10.13]]}}, "structure_relaxed_by_dft": {"cubic_cell_side_angstrom": 11.378, "positions_angstrom": {"B": [[1.127, 6.112, 9.806], [10.185, 8.244, 1.275], [3.267, 6.282, 2.982], [2.869, 8.995, 11.247]], "O": [[7.398, 10.534, 2.755], [4.622, 6.237, 2.629], [0.033, 7.831, 1.748], [5.85, 8.135, 7.322], [4.856, 3.576, 1.165], [7.225, 11.333, 5.694], [7.956, 2.068, 0.907], [0.439, 5.007, 6.814], [4.734, 10.144, 2.601], [3.827, 9.375, 8.451], [5.488, 4.767, 7.587], [8.994, 2.952, 10.138], [1.865, 9.692, 10.94], [3.144, 8.69, 4.33], [1.239, 4.745, 9.747], [5.349, 1.851, 5.481], [10.818, 2.716, 1.718], [1.182, 6.74, 11.023], [2.311, 3.541, 5.499], [9.551, 9.289, 1.885], [2.323, 6.447, 2.017], [0.516, 4.193, 3.719], [4.219, 6.711, 8.944], [7.945, 6.915, 6.717], [1.406, 1.776, 3.687], [2.377, 3.865, 0.606], [2.955, 6.183, 4.324], [6.306, 8.175, 2.419], [3.594, 7.422, 6.592], [7.331, 5.937, 2.892], [8.896, 8.06, 9.105], [0.711, 0.409, 1.531], [10.398, 7.287, 7.107], [9.716, 7.734, 0.086], [11.335, 5.256, 1.481], [3.106, 3.715, 3.107], [1.304, 2.554, 7.616], [1.207, 7.402, 5.913], [4.914, 11.224, 9.956], [6.873, 3.49, 2.455], [0.379, 0.417, 8.909], [7.569, 0.504, 10.238], [3.837, 8.271, 0.204], [3.102, 1.522, 1.701], [2.439, 10.868, 3.347], [8.75, 4.744, 0.936], [3.837, 4.361, 9.859], [9.399, 4.358, 3.287], [7.104, 8.821, 5.101], [9.291, 10.11, 4.47], [9.707, 0.457, 2.594], [5.671, 1.402, 0.498], [8.81, 5.602, 9.941], [7.07, 7.261, 11.016], [2.119, 2.232, 9.996], [2.887, 4.814, 7.531], [6.304, 10.156, 0.477], [0.996, 6.869, 8.662], [2.949, 0.507, 8.24], [6.734, 3.96, 11.048], [10.011, 0.781, 11.368], [5.384, 11.328, 7.45], [4.591, 10.715, 5.12], [8.812, 9.438, 6.949], [5.869, 6.692, 4.881]], "Si": [[10.639, 1.135, 1.478], [1.664, 3.945, 6.943], [1.618, 1.344, 8.693], [10.813, 4.129, 2.515], [1.937, 0.759, 2.533], [4.245, 10.975, 8.514], [4.216, 5.107, 8.422], [8.985, 7.906, 7.494], [2.691, 7.48, 5.286], [0.45, 6.605, 7.12], [0.893, 6.535, 1.237], [6.049, 6.829, 3.235], [6.644, 7.587, 6.031], [8.059, 4.577, 2.401], [5.633, 0.37, 5.897], [8.325, 4.308, 10.789], [1.802, 3.296, 4.01], [3.417, 3.107, 1.607], [4.355, 7.968, 7.896], [6.115, 0.134, 10.974], [8.516, 7.161, 10.444], [3.765, 10.133, 3.886], [8.619, 1.558, 10.919], [6.394, 2.837, 0.944], [2.382, 3.757, 10.366], [6.181, 9.748, 2.029], [9.001, 10.427, 2.911], [8.116, 10.01, 5.584]], "Sr": [[5.059, 6.199, 0.012], [4.98, 4.056, 5.366], [11.078, 10.026, 10.085]]}}, "notes_on_the_results": {"known_limit": "Over the 6 cells of amorphous Si₈₁B₁₂Sr₇ oxide, 3 of the 24 B atoms have only two neighbours. The learned potential's fast quench often leaves such atoms, so boron's coordination here, and the properties that depend on it, needn't be a real glass's."}, "run_times": ["melt and quench on the learned potential PET-MAD-S 1.6 (with VASP's single points, to correct its pressure), 6 runs (98 to 100 atoms): 5,409 to 9,269 s each on 4 vCPUs (AMD EPYC).", "r²SCAN+rVV10 relaxation in VASP, 6 runs (98 to 100 atoms): 276 to 1,962 s each on 16 vCPUs (AMD EPYC).", "r²SCAN response to a field in VASP, 4 runs (98 to 100 atoms): 1,463 to 2,088 s each on 16 vCPUs (AMD EPYC, Intel Xeon).", "r²SCAN+rVV10 force constants in VASP, 4 runs (98 to 100 atoms): 593 to 940 s each on 16 vCPUs (AMD EPYC, Intel Xeon).", "r²SCAN+rVV10 elastic constants in VASP, 6 runs (98 to 100 atoms): 924 to 1,415 s each on 16 vCPUs (AMD EPYC, Intel Xeon).", "HSE06 levels in VASP, 4 runs (98 to 100 atoms): 175 to 323 s each on 16 vCPUs (AMD EPYC, Intel Xeon).", "r²SCAN optical spectrum in VASP, 4 runs (98 to 100 atoms): 463 to 688 s each on 16 vCPUs (AMD EPYC, Intel Xeon).", "r²SCAN response to a field in VASP (again, by damped steps, as the Born charges had missed their sum rule), 2 runs (98 to 100 atoms): 1,934 to 2,352 s each on 16 vCPUs (AMD EPYC)."]}